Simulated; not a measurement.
{"formula": "GaS", "space_group": "P6_3/mmc", "property": "point defect", "of": {"defect": "Br on S's site"}, "method": {"name": "HSE06 supercell at one k-point, with the atoms held where r²SCAN+rVV10 left them after a search in PBEsol, and corrected for its size", "program": "VASP 6.6.1, with our DFT code for the band gap and the permittivities, and pydefect 0.10.1 for the correction", "known_error": "Twenty donors' levels were 0.13 eV from measured ones on average, but the eight deeper than 0.1 eV were 0.3 off and the worst 1.2."}, "notes": ["Charges from +1 to −1 were calculated, in a supercell of 56 atoms whose images lie 9.5 Å apart. There, at one mean-value k-point, away from Γ, VASP relaxed nine defect structures with PBEsol, and then, with r²SCAN+rVV10, the best at each charge that the defect held. A relaxation stops, often at its first step in the second functional, once it is predicted to gain under 4 meV more in the first or 8 meV in the second, and that gain is counted. One that runs out of steps may have up to 50 meV left. The size correction (after Kumagai and Oba) uses a static permittivity of 5.4 to 9.5 by axis.", "Only the nearest neighbours are listed, so longer bonds may be left out.", "The remaining notes are on the crystal's structure and ground state.", "The gap in r²SCAN+rVV10 is typically 20 to 30% too narrow, by our tests."], "structure": {"cell": {"a": 3.581, "c": 15.507}, "sites": [["Ga", "4e", 0, 0, 0.1714], ["S", "4f", "1/3", "2/3", 0.1024]], "relaxed_in": "r²SCAN+rVV10", "starting_structure": "a calculated one from the Materials Project"}, "values": {"host_band_gap_eV": 2.4, "stable_charges": [1, 0, -1], "transition_levels": [{"charges": "+1/0", "above_valence_band_eV": 1.72, "below_conduction_band_eV": 0.68}, {"charges": "0/-1", "above_valence_band_eV": 1.98, "below_conduction_band_eV": 0.42}]}, "ground_state": {"method": "r²SCAN+rVV10", "program": "our DFT code", "energy_above_hull_meV_per_atom": 0, "magnetic_order": "none"}, "notes_on_the_results": {"notes": ["VASP then ran HSE06 on three of the defect's structures and on the perfect cell, with the atoms held. Those are the states that were stable in r²SCAN or might become so, and the hybrid hasn't tested any other charge. The valence-band top is the perfect cell's highest level, moved by r²SCAN's step from its k-point to the true top, and the gap of 2.4 eV is HSE06's by our DFT code.", "As the Fermi level rises through the gap, the defect's charge goes from +1 to 0, then −1. (+1/0) lies 1.72 eV above the valence-band top and 0.68 eV below the conduction-band bottom. (0/−1) lies 1.98 eV above the valence-band top and 0.42 eV below the conduction-band bottom.", "Counting from the valence-band top, the study from r²SCAN+rVV10's energies, in the same gap, has (+1/0) at 1.65 eV; (0/−1) at 1.86 eV.", "At a charge of +1, it has 3 Ga at 2.57 to 2.60 Å, where S had 3 Ga at 2.33 Å. At a charge of 0, with one unpaired electron and 33% of the atoms' spin on one Ga, it has 2 Ga at 2.51 Å, where S had 3 Ga at 2.33 Å, and one Ga atom has moved 0.8 Å away from the defect's site. At a charge of −1, it has 2 Ga at 2.49 Å, where S had 3 Ga at 2.33 Å, and one Ga atom has moved 1.2 Å away from the defect's site."]}, "run_times": {"this_property": ["Our DFT code, r²SCAN single point, 2 runs (8 atoms): 4 s (98 k-points) and 6 s (363 k-points) on 4 vCPUs (Intel Xeon 6975P-C).", "Our DFT code, r²SCAN single point with band energies, 5 runs (8 atoms): from 4 s (98 k-points, bands at 17 k-points) to 8 s (98 k-points, bands at 15 k-points) on 4 vCPUs, summing to 27 s.", "Our DFT code, HSE06 single point with band energies, 2 runs (8 atoms, 98 k-points): 15 s (bands at 1 k-point) and 34 s (bands at 2 k-points) on 16 vCPUs.", "Our DFT code, r²SCAN DFPT Γ-point phonons, permittivity and Born charges with their ground state (8 atoms, 128 k-points, 128-point k-mesh for the density and further k-points of its own for the field's response): 15 s on 16 vCPUs (AMD EPYC).", "pydefect, finite-size charge corrections, 10 runs: 2 to 3 s each on 4 vCPUs, summing to 21 s.", "Its runs, timed or not, include those on the perfect crystal, and the semilocal search for the defect's structures."]}}